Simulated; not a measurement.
{"compound": "Ce(dmap)4", "formula": "C20H48CeN4O4", "g_per_mol": 548.7, "ligands_with_charges_guessed_from_their_bond_lengths": {"dmap": "CN(C)CC(C)[O-], bound by 1 N and 1 O"}, "crystal": "The start is a measured structure (at 100 K, Helen C. Aspinall et al., 2011, doi:10.1021/ic201593s; COD 4326892). As it's used here, it's in P6_122 and is made of molecules, with 6 C20H48CeN4O4 in a primitive cell.", "method": "Plane-wave PAW DFT in VASP 6.6.1, at 520 eV, without spin–orbit coupling. rev-vdW-DF2 relaxed the crystal, with its cell and in its starting symmetry unless a mode at Γ proved clearly unstable, and the free molecule. r²SCAN-D4, r²SCAN+rVV10 and, in all but the dearest crystals, PBE0-D4 are single points on those structures. The compound is taken to stay this crystal and to evaporate whole: melting, other crystal forms, the loss of a ligand and decomposition weren't calculated, so a value doesn't show that it can be sublimed. Each molecule is in a cube that keeps it over 9 Å from its images, with a dipole correction. The crystal's k-mesh is 2×2×1 for its energies, in a primitive cell of 9.9×9.9×46.3 Å, and repeats over at least 10.5 Å for its relaxation. This crystal has no PBE0-D4, as it would probably have taken over 10 hours on the one machine of 32 CPUs that a run has. No larger or smaller molecule was tried in the vapour. Its vibrations weren't calculated, so it has no vapour pressure, and the crystal's stability is untested.", "known_errors": ["In a check against measurements, rev-vdW-DF2 met our marks for enthalpies and temperatures, but missed our mark for changes between like compounds. They're mostly halides, carbonyls, cyclopentadienyls and β-diketonates, with no amide or alkoxide. Some vibrations, single points and gases' shapes were redone after its first scores.", "On 69 measured crystals the enthalpy's mean error was 13% in rev-vdW-DF2, 13% in r²SCAN-D4, 19% in r²SCAN+rVV10 and 11% in PBE0-D4, with biases of +8%, +3%, +17% and +3%. Part of that is the measurements', as two of one compound differ by 13% on average, in the 39 that have several. In rev-vdW-DF2 the change between 92 like pairs was off by 14 kJ/mol (81% of its mean size), with the right sign in 40 of the 53 changes of 10 kJ/mol or more.", "On 29, the kelvins at which a measured pressure is reached were off by 8%, 12%, 8% and 12%, in that order of methods, and the pressures by a mean 1.0, 1.6, 1.0 and 1.7 powers of ten. For the 16 metal-organics, hypothetical packings included, log10 of the calculated pressure over the measured one averaged +1.2, +1.9, +0.1 and +2.4, and 9 M(acac)3's entropies of sublimation were 12 to 20% too high, which r²SCAN+rVV10's high enthalpies offset.", "Hypothetical packings were off by 24% in 25 enthalpies and 15% in 6 temperatures, in rev-vdW-DF2. The worst temperature, ZrBr4's, was off by -44%.", "A second DFT program, our DFT code, repeated 44 early crystals' static energies on the same structures. It differed by a mean 1.5% in r²SCAN+rVV10, but was always lower in rev-vdW-DF2: by 4 to 7% for compounds with carbon, and by up to 18% for halides.", "In small crystals, 680 eV (six tested) or finer grids (five) moved the static energies by 0.6% at most. Another 3 Å on the least vacuum and the mesh's least repeat (eleven) moved them by up to 0.3%, or 2% in SbI3. A larger cell for the vibrations moved six crystals' entropies by up to 1.6%, and their lowest optical modes by up to 7%, but in 39 whose first cell had forces of over 0.04 eV/Å it moved the entropy by up to 6%, and in 17 of those a low mode by 10 to 58%. ", "For a random 30 early molecules of over 35 atoms, a longer search of the gas's shapes, from another seed, gained at most 0.6 kJ/mol (0.3% of the static energy). "], "spin": {"net_unpaired_electrons": "0", "about": "No other spin of the crystal's own molecule was calculated."}, "sublimation": [{"change": "Ce(dmap)4, crystal → Ce(dmap)4, gas", "static_energy_kJ_per_mol": {"rev-vdW-DF2": 132.5, "r²SCAN-D4": 115.8, "r²SCAN+rVV10": 139.2, "range": "23.4 kJ/mol, 18% of their mean size"}, "enthalpy_at_298_K_kJ_per_mol_guessed_as_2RT_less": {"rev-vdW-DF2": 127.6, "r²SCAN-D4": 110.8, "r²SCAN+rVV10": 134.3, "range": "23.5 kJ/mol, 19% of their mean size"}}], "parts_of_the_first_static_energy_kJ_per_mol": {"parting_the_rigid_molecules_in_rev-vdW-DF2": 134.9, "their_relaxing_in_the_gas_in_rev-vdW-DF2": -2.4, "the_D4_term_of_r²SCAN-D4": 85.4}, "in_rev-vdW-DF2": {"mean_bonds_Å": {"measured": {"Ce–O": 2.169, "Ce–N": 2.817}, "relaxed_crystal": {"Ce–O": 2.211, "Ce–N": 2.836}, "gas": {"Ce–O": 2.209, "Ce–N": 2.848}}, "crystal": {"density_g_per_cm3": 1.391, "short_contacts_between_molecules_Å": {"H···H": 2.15, "C···H": 2.93, "C···C": 3.6}, "space_group": "P6_122", "hall_symbol": "P 61 2 (0 0 5)", "cell_Å_and_degrees": [9.896, 9.896, 46.333, 90.0, 90.0, 120.0], "fractional_sites": "Ce 0.4572 0.0000 0.0000; O 0.3697 0.1172 0.0289; O 0.5299 0.8408 0.0186; N 0.4431 0.2586 0.9759; N 0.6517 0.1115 0.0488; C 0.1845 0.1998 0.0414; C 0.7347 0.7846 0.0311; C 0.3326 0.2355 0.0249; C 0.6376 0.8585 0.0401; C 0.5902 0.4037 0.9812; C 0.4062 0.2421 0.9451; C 0.7515 0.2808 0.0466; C 0.5626 0.0711 0.0758; C 0.3136 0.2527 0.9926; C 0.7437 0.0330 0.0462; H 0.2005 0.1880 0.0646; H 0.1551 0.2930 0.0386; H 0.0852 0.0889 0.0338; H 0.8181 0.7972 0.0482; H 0.8012 0.8406 0.0113; H 0.6582 0.6594 0.0267; H 0.4292 0.3486 0.0334; H 0.5737 0.7991 0.0602; H 0.6838 0.4011 0.9688; H 0.5814 0.5074 0.9748; H 0.6220 0.4140 0.0041; H 0.3023 0.1276 0.9411; H 0.5049 0.2494 0.9328; H 0.3846 0.3359 0.9371; H 0.8414 0.3278 0.0640; H 0.6789 0.3358 0.0487; H 0.8087 0.3100 0.0254; H 0.6417 0.1151 0.0948; H 0.4858 0.1216 0.0755; H 0.4895 0.9438 0.0778; H 0.2059 0.1481 0.9853; H 0.3016 0.3570 0.9881; H 0.8222 0.0856 0.0276; H 0.8173 0.0524 0.0657"}, "gas": {"Ce(dmap)4": {"search": "The learned potential OrbMol-v2 relaxed 24 shaken starts, with any groups turned, and no other isomer tried. DFT relaxed the shape that it has in the crystal's start, and the potential's lowest. They ended within 0.3 kJ/mol.", "ligand_atoms_at_bonding_distance": "Ce has 4 N and 4 O", "dipole_D": 0.0, "structure_Å": "Ce 0.000 0.000 0.000; O 0.886 1.445 -1.416; O -0.632 -1.461 -1.532; O -1.575 0.769 1.345; O 1.320 -0.753 1.603; N 2.459 -0.773 -1.210; N -2.215 0.759 -1.622; N 0.642 2.353 1.470; N -0.887 -2.338 1.362; C 1.666 2.066 -3.632; C -1.020 -2.106 -3.842; C -2.400 1.367 3.550; C 1.755 -1.327 3.923; C 1.981 1.398 -2.293; C -1.560 -1.424 -2.584; C -1.615 1.789 2.307; C 1.194 -1.763 2.569; C 3.611 -0.333 -0.419; C 2.518 -2.222 -1.410; C -3.486 0.326 -1.035; C -2.236 2.205 -1.844; C 2.066 2.395 1.805; C 0.267 3.566 0.737; C -2.347 -2.378 1.449; C -0.393 -3.558 0.717; C 2.383 -0.068 -2.496; C -1.919 0.039 -2.869; C -0.177 2.173 2.676; C -0.286 -2.145 2.689; H 1.364 3.112 -3.469; H 2.543 2.058 -4.299; H 0.838 1.543 -4.138; H -1.770 -2.105 -4.650; H -0.752 -3.149 -3.619; H -0.118 -1.587 -4.205; H -2.459 2.187 4.284; H -1.919 0.501 4.034; H -3.424 1.079 3.269; H 1.199 -0.457 4.309; H 2.812 -1.042 3.819; H 1.686 -2.140 4.665; H 2.842 1.949 -1.845; H -2.485 -1.971 -2.285; H -2.130 2.683 1.882; H 1.773 -2.662 2.248; H 3.585 -0.833 0.558; H 4.567 -0.565 -0.938; H 3.563 0.749 -0.244; H 3.411 -2.519 -2.002; H 1.605 -2.556 -1.923; H 2.577 -2.718 -0.429; H -3.627 0.836 -0.074; H -4.338 0.551 -1.713; H -3.469 -0.755 -0.844; H -2.463 2.711 -0.893; H -3.015 2.495 -2.583; H -1.249 2.534 -2.196; H 2.358 1.444 2.271; H 2.301 3.238 2.492; H 2.648 2.534 0.881; H 0.444 4.476 1.350; H 0.854 3.619 -0.189; H -0.795 3.532 0.461; H -2.697 -3.214 2.094; H -2.762 -2.527 0.441; H -2.714 -1.423 1.848; H -0.812 -3.621 -0.295; H 0.701 -3.526 0.627; H -0.673 -4.462 1.301; H 1.595 -0.560 -3.090; H 3.343 -0.148 -3.057; H -1.041 0.526 -3.324; H -2.770 0.113 -3.586; H 0.265 1.340 3.247; H -0.155 3.085 3.317; H -0.819 -1.306 3.167; H -0.419 -3.050 3.326"}}}, "run_times": ["r²SCAN single point on a molecule, to choose its spin, in VASP (77 atoms): 129 s on 32 vCPUs (Intel Xeon).", "rev-vdW-DF2 relaxation of a crystal and its cell in VASP, 2 runs (462 atoms): 14,274 to 27,105 s each on 32 vCPUs (AMD EPYC).", "single points on a crystal, up to r²SCAN+rVV10, in VASP (462 atoms): 17,604 s on 32 vCPUs (AMD EPYC).", "rev-vdW-DF2 single point on a molecule in its crystal's shape, in VASP (77 atoms): 277 s on 32 vCPUs (AMD EPYC).", "a search of a molecule's shapes, with the learned potential OrbMol-v2 (77 atoms): 288 s on 8 vCPUs (AMD EPYC).", "rev-vdW-DF2 relaxation of a molecule in VASP, 2 runs (77 atoms): 1,163 to 1,314 s each on 32 vCPUs (AMD EPYC, Intel Xeon).", "single points on a molecule, up to r²SCAN+rVV10, in VASP (77 atoms): 1,742 s on 32 vCPUs (Intel Xeon).", "single points on a molecule, up to PBE0, in VASP (77 atoms): 3,211 s on 32 vCPUs (Intel Xeon)."]}